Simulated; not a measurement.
{"formula": "Sr3Ca2Ir", "space_group": "C2/c", "property": "orbital make-up of the electronic states", "method": {"name": "r²SCAN+rVV10, with Löwdin's projections of the states", "program": "our DFT code", "known_error": "In our tests on 61 crystals, our DFT code and VASP agreed within 0.05 eV on a centre and 1 point on a share nine times in ten, but another choice of orbitals often changes a share by 10 to 60% of itself, and typically moves a centre by 0.1 eV, or by 0.3 for an early metal's d and 0.7 for a metal's p."}, "notes": ["Our DFT code projects the states on free atoms' orbitals, made orthogonal by Löwdin's method, and our own script averages over energy, so counts and shares are approximate.", "The values leave out spin–orbit coupling."], "caution": "Some of these results are doubtful; see the notes after them.", "values": {"filled_shells": null, "shares_at_the_fermi_level_percent": null}, "structure": {"cell": {"a": 12.141, "b": 9.15, "c": 9.531, "beta": 107.31}, "sites": [["Sr", "4e", 0, 0.086, 0.25], ["Sr", "8f", 0.0438, 0.3247, 0.9558], ["Ca", "8f", 0.2364, 0.4052, 0.3459], ["Ir", "4e", 0, 0.408, 0.25]], "relaxed_in": "r²SCAN+rVV10", "starting_structure": "a calculated one from the Alexandria database"}, "ground_state": {"method": "r²SCAN+rVV10", "program": "our DFT code", "energy_above_hull_meV_per_atom": 96, "magnetic_order": "ferromagnetic", "kind_of_order_is_decided_in_this_method": false}, "notes_on_the_results": {"notes": ["A run for this analysis departs from the ground state's: a moment differs by 0.19 μB. So one of the two isn't converged, or they are in different states. For that reason its figures, which follow, don't count as the crystal's values. Filled states per atom, of the shells that this analysis covers, with their centre, and in brackets their mean energies around the 10% and the 90% mark: Ir 5d, 8.9 electrons at −2.03 eV (−2.23 to −1.66). Energies are from the Fermi level, and states are counted down to −12 eV. A shell may have gaps between its marks, and a little weight in a distant band can pull either one far out.", "A run for this analysis departs from the ground state's: a moment differs by 0.19 μB. So one of the two isn't converged, or they are in different states. For that reason its figures, which follow, don't count as the crystal's values. States at the Fermi level, per eV and per atom of each element: Sr 4d 0.606, Ca 3d 0.400 and Ir 5d 0.144. So the states there are 47% Sr 4d, 21% Ca 3d, 4% Ir 5d and 28% in other orbitals. The d shells of Sr and Ca are wide enough to take in part of their neighbours' states, so their shares can be too high. All the states, of both spins, per eV and atom: 0.643 at the Fermi level. Below it they average 0.633 over 0.3 eV and 0.587 over 1.5 eV, and above it 0.793 and 1.105. Within 1.5 eV of the Fermi level, and averaged over about 0.1 eV, that density is highest (1.37) at +0.80 eV. It is lowest (0.46) at −1.35 eV.", "The remaining notes are on the crystal's structure and ground state.", "The magnetic order is undecided, since no order with opposed spins was tried. DFT often gives a metal weak moments that the real one lacks, so this one's may not be real."]}, "run_times": {"this_property": ["Our DFT code, r²SCAN+rVV10 single point with density of states, 4 runs (12 atoms, 648-point k-mesh for the density of states, spin-polarised): from 2.2 min (100 k-points) to 5.8 min (384 k-points) on 16 vCPUs, summing to 17 min.", "Of these, the runs added for the analysis of the shells (methods run: r²SCAN+rVV10) used 2.1 vCPU-hours.", "Of these, the runs added for the analysis of the Fermi level (methods run: r²SCAN+rVV10) used 2.3 vCPU-hours.", "A calculation may also rest on runs that weren't added for it."]}}